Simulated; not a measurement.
{"formula": "MgRh4Se8", "space_group": "F-43m", "property": "relaxed structure and formation energy", "method": {"name": "r²SCAN", "program": "dft", "known_error": "On compounds other than oxides and halides in our tests, it missed measured formation enthalpies by 0.06 eV per atom and volumes by 1.6% on average. Its competing phases and elements may have used any of our builds. Put on one zero, their energies agreed within 0.13 meV per atom in nine of ten, but about one magnetic run in fifty ended in another state."}, "notes": ["A learned potential took the relaxation's first steps, and DFT finished it. No distortion of lower symmetry was looked for, except any that an order of spins or orbitals brings, so the crystal may be unstable against one.", "The hull is built from a list of measured and predicted phases of these elements, in the same method. Most of those were relaxed by a learned potential and then loosely by DFT, which in a few left the potential's cell as it was.", "In our tests the cohesive energies of 22 transition metals missed by 0.4 eV per atom on average, and a compound carries its elements' errors in proportion.", "The states at the Fermi level are averaged over about 0.1 eV.", "A label such as Se1 counts that element's sites, in the structure's order.", "The formation energy is relative to hcp Mg, fcc Rh and trigonal Se.", "Our list of phases has no other structure of this formula, so none was compared."], "structure": {"cell": {"a": 10.493}, "sites": [["Mg", "4a", 0, 0, 0], ["Rh", "16e", 0.3781, 0.3781, 0.3781], ["Se", "16e", 0.1391, 0.1391, 0.1391], ["Se", "16e", 0.6134, 0.6134, 0.6134]], "relaxed_in": "r²SCAN", "before_relaxation": {"source": "a calculated one from the Alexandria database", "space_group": "F-43m", "cell": {"a": 10.592}, "sites": [["Mg", "4a", 0, 0, 0], ["Rh", "16e", 0.378, 0.378, 0.378], ["Se", "16e", 0.1396, 0.1396, 0.1396], ["Se", "16e", 0.6125, 0.6125, 0.6125]]}}, "values": {"formation_energy_eV_per_atom": -0.571, "energy_above_hull_meV_per_atom": 91, "cohesive_energy_eV_per_atom": 3.93, "band_gap_eV": 0.0, "states_at_fermi_level_per_eV_per_atom": 1.04, "unenhanced_sommerfeld_coefficient_mJ_per_K2_per_mol_of_atoms": 2.46, "density_g_per_cm3": 6.14, "volume_Å3_per_atom": 22.22, "magnetic_order": "none", "dimensions_of_bonding": 3, "is_polar": false, "nearest_neighbours_Å": {"Rh–Se": 2.47, "Mg–Se": 2.53}, "neighbours": {"Mg": "4 Se at 2.53 Å [MgSe₄ tetrahedron]", "Rh": "6 Se (3 at 2.47 and 3 at 2.52 Å) [RhSe₆ octahedron, angles 82 to 96°]", "Se1": "3 Rh at 2.52 Å and 1 Mg at 2.53 Å", "Se2": "3 Rh at 2.47 Å"}, "shortest_distances_of_other_pairs_Å": {"Rh–Rh": 3.62}, "lowest_mixture_of_other_formulas": [{"formula": "RhSe2", "space_group": "Pnma", "share_of_atoms": 0.462, "formation_energy_eV_per_atom": -0.517, "structure_is_from": "the Materials Project"}, {"formula": "Rh2Se3", "space_group": "Pbcn", "share_of_atoms": 0.385, "formation_energy_eV_per_atom": -0.512, "structure_is_from": "the Materials Project"}, {"formula": "MgSe", "space_group": "P6_3mc", "share_of_atoms": 0.154, "formation_energy_eV_per_atom": -1.473, "structure_is_from": "the Materials Project"}], "energy_above_that_mixture_meV_per_atom": 91}, "notes_on_the_results": {"notes": ["Through its 4 Se, Mg shares corners with 12 Rh. Through its 6 Se, Rh shares edges with 6 Rh, and corners with 3 Mg.", "The MgSe in the mixture lies 11 meV per atom below a measured form, which is in space group Fm-3m (COD 9008673).", "No lower state came from starting with parallel or opposed spins."]}, "run_times": {"relaxation_and_ground_state": ["The learned potential PET-MAD, first guess at the structure, which DFT may not use (13 atoms): 13 s on 4 vCPUs (Intel Xeon).", "r²SCAN single point, 8 runs (13 atoms): from 11 s (128 k-points, light settings) to 60 s (5×5×5 k-mesh, spin-polarised, light settings) on 4 vCPUs (Intel Xeon), summing to 3.2 min.", "r²SCAN single point, 3 runs (26 atoms, 64 k-points, spin-polarised, light settings): 13 to 29 s each on 16 vCPUs, summing to 62 s.", "r²SCAN relaxation (13 atoms, 5×5×5 k-mesh, 5 steps): 27 s on 4 vCPUs (Intel Xeon).", "r²SCAN single point with band energies (13 atoms, 6×6×6 k-mesh, bands at 47 k-points): 17 s on 16 vCPUs (Intel Xeon).", "Together these used 37 vCPU-minutes."]}}